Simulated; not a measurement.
{"formula": "YAuO2", "space_group": "R-3m", "property": "infrared spectrum", "method": {"name": "r²SCAN, from the harmonic vibrations at Γ and the Born charges", "program": "dft", "known_error": "In our tests of r²SCAN on 200 measured infrared and Raman lines of 41 crystals, half of the frequencies were within 1.6% and nine in ten within 7%, soft ones worst, but no intensity was compared with a measurement."}, "notes": ["By symmetry, the optical modes are A1g + Eg, seen in Raman spectra alone; and 2A2u + 2Eu, seen in infrared spectra alone.", "Only a few kinds of bond are examined in naming a mode's motion, so it may also stretch others.", "The lines are at their harmonic, transverse frequencies. Stability away from Γ wasn't calculated. Intensities are areas, averaged over directions and for a mole of the formula as it's written. A relative one has the largest as 100, and is null where symmetry forbids the line. Brackets give the direction of the field that is absorbed. Only the main shares of the kinetic energy are given.", "The values leave out spin–orbit coupling.", "The remaining notes are on the crystal's structure and ground state.", "In our tests on compounds of Rh, Ir, Pd, Pt or Au with oxygen or a halogen, the gap in r²SCAN was typically 30 to 50% narrower than HSE06's, which may itself be too wide.", "With spin–orbit coupling a gap in r²SCAN is usually too narrow, so it needn't be nearer the real one than the gap without."], "caution": "Some of these results are doubtful; see the notes after them.", "values": {"infrared_active_lines": 4, "strongest_line_cm-1": 337, "its_intensity_km_per_mol": 1299, "total_intensity_km_per_mol": 2518, "highest_polar_longitudinal_frequency_cm-1": 673, "lines": [{"frequency_cm-1": 96, "symmetry": "Eu (⊥ c)", "relative_intensity": 4, "raman_active": false, "kinetic_energy": "Y 55%, Au 37%"}, {"frequency_cm-1": 190, "symmetry": "A2u (∥ c)", "relative_intensity": 10, "raman_active": false, "kinetic_energy": "Y 71%, Au 28%"}, {"frequency_cm-1": 337, "symmetry": "Eu (⊥ c)", "relative_intensity": 100, "raman_active": false, "kinetic_energy": "O 82%, Y 17%", "motion": "bends AuO₂ groups"}, {"frequency_cm-1": 374, "symmetry": "Eg", "relative_intensity": null, "raman_active": true, "kinetic_energy": "O 100%", "motion": "turns AuO₂ groups"}, {"frequency_cm-1": 527, "symmetry": "A2u (∥ c)", "relative_intensity": 81, "raman_active": false, "kinetic_energy": "O 89%", "motion": "stretches Au–O antisymmetrically"}, {"frequency_cm-1": 658, "symmetry": "A1g", "relative_intensity": null, "raman_active": true, "kinetic_energy": "O 100%", "motion": "stretches Au–O symmetrically"}]}, "structure": {"cell": {"a": 3.556, "c": 18.08}, "sites": [["Y", "3a", 0, 0, 0], ["Au", "3b", 0, 0, 0.5], ["O", "6c", 0, 0, 0.3883]], "relaxed_in": "r²SCAN", "starting_structure": "a calculated one from the Alexandria database"}, "ground_state": {"method": "r²SCAN", "program": "dft", "energy_above_hull_meV_per_atom": 60, "magnetic_order": "none"}, "notes_on_the_results": {"notes": ["The second strongest line, at 527 cm⁻¹, is 81% as strong as the strongest, so a small error could make them change places.", "The Born charges, as means over directions and each element's atoms, are 4.10 for Y, 0.44 for Au and −2.27 for O. A line's dipole needn't follow from the mean Born charges, since their principal values run from −0.30 to 1.91 for Au and from −2.86 to −1.97 for O."]}, "run_times": {"this_property": ["r²SCAN DFPT Γ-point phonons, permittivity and Born charges with their ground state (4 atoms, 196 k-points, further k-points of its own for the field's response): 51 s on 4 vCPUs (Intel Xeon)."]}}